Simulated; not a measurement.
{"formula": "PbHfS3", "space_group": "Pnma", "property": "Seebeck coefficient against doping and temperature", "of": {"carriers": "holes"}, "method": {"name": "Boltzmann equation at a constant relaxation time, on HSE06's bands with spin–orbit coupling, as our own script fitted them to its levels and r²SCAN's", "program": "The DFT code and BoltzTraP2 26.3.1", "known_error": "In our only tests with gaps over 1 eV in r²SCAN, on three oxides and TiCoSb, whose gaps reach 2.2 eV, it fell short of all 14 measured coefficients, typically by a third. Our checks add no k-points between the lines that a note describes, so a value can occasionally be off by several times what they show, above all where many bands cross near an edge, as in a supercell."}, "notes": ["Each mass is that of one parabolic band with as many holes and the same conductivity or Seebeck coefficient.", "The values without an axis are for grains of all orientations side by side.", "While one sign of carrier conducts, the coefficient depends on how the relaxation time changes with energy, and not on its length. The second set of values has scattering in proportion to the density of states, which in doped crystals missed measurements by more, nearly always falling short, and sometimes had the wrong sign.", "The highest power factor is sought among the dopings of 10¹⁷ to 10²¹ per cm³ that give the coefficient the carriers' own sign, and leave the Fermi level within 0.5 eV of the gap.", "Doping only moves the Fermi level in the static crystal's bands, which is crude at 10²¹ per cm³. Phonon drag and polarons are left out, and whether the crystal can be so doped or so heated isn't calculated."], "caution": "The crystal's structure or ground state is in some doubt; see the notes after the results.", "values": {"net_doping_per_cm3": [1e+18, 1e+19, 1e+20, 1e+21], "seebeck_coefficient_microvolt_per_K": {"300 K": [508, 313, 141, 34], "600 K": [611, 413, 224, 69], "900 K": [666, 468, 274, 105]}, "seebeck_coefficient_with_scattering_by_density_of_states_microvolt_per_K": {"300 K": [449, 253, 85, 10], "600 K": [549, 352, 166, 29], "900 K": [606, 408, 216, 52]}, "seebeck_coefficient_by_axis_microvolt_per_K": {"a": {"300 K": [484, 288, 116, 28], "600 K": [589, 392, 206, 55], "900 K": [646, 448, 255, 85]}, "b": {"300 K": [543, 347, 169, 43], "600 K": [640, 442, 250, 83], "900 K": [692, 493, 298, 121]}, "c": {"300 K": [519, 323, 143, 3], "600 K": [592, 394, 198, 37], "900 K": [636, 438, 241, 79]}}, "conductivity_over_relaxation_time_1e18_per_ohm_m_s": {"300 K": [0.037, 0.36, 3.1, 21], "600 K": [0.028, 0.28, 2.6, 19], "900 K": [0.023, 0.23, 2.2, 17]}, "conductivity_over_relaxation_time_by_axis_1e18_per_ohm_m_s": {"a": {"300 K": [0.059, 0.57, 4.1, 23], "600 K": [0.037, 0.36, 3.2, 20], "900 K": [0.028, 0.27, 2.6, 17]}, "b": {"300 K": [0.036, 0.36, 3.6, 34], "600 K": [0.035, 0.35, 3.5, 32], "900 K": [0.033, 0.33, 3.3, 29]}, "c": {"300 K": [0.017, 0.17, 1.5, 5.0], "600 K": [0.012, 0.12, 1.1, 5.0], "900 K": [0.0091, 0.09, 0.84, 4.7]}}, "undoped_seebeck_coefficient_microvolt_per_K": {"900 K": -236}, "undoped_seebeck_coefficient_with_scattering_by_density_of_states_microvolt_per_K": {"900 K": -202}, "undoped_seebeck_coefficient_by_axis_microvolt_per_K": {"a": {"900 K": -379}, "b": {"900 K": -255}, "c": {"900 K": 1025}}, "undoped_conductivity_over_relaxation_time_1e18_per_ohm_m_s": {"900 K": 3.6e-05}, "undoped_conductivity_over_relaxation_time_by_axis_1e18_per_ohm_m_s": {"a": {"900 K": 5e-05}, "b": {"900 K": 5.2e-05}, "c": {"900 K": 6.4e-06}}, "undoped_carriers_of_each_sign_per_cm3": {"900 K": 640000000000000.0}, "fermi_level_below_the_valence_band_top_eV": {"300 K": [-0.09, -0.03, 0.05, 0.23], "600 K": [-0.25, -0.13, 0.0, 0.22], "900 K": [-0.43, -0.25, -0.06, 0.19]}, "conductivity_mass_in_electron_masses": {"300 K": [0.76, 0.77, 0.92, 1.4], "600 K": [1.0, 1.0, 1.1, 1.5], "900 K": [1.2, 1.2, 1.3, 1.6]}, "seebeck_mass_in_electron_masses": {"300 K": [1.1, 1.1, 1.2, 1.1], "600 K": [1.2, 1.2, 1.3, 1.2], "900 K": [1.3, 1.3, 1.3, 1.3]}, "highest_power_factor_over_relaxation_time_1e10_W_per_m_K2_s": {"300 K": 6.1, "600 K": 15, "900 K": 22}, "doping_at_that_power_factor_per_cm3": {"300 K": 1e+20, "600 K": 3e+20, "900 K": 4e+20}, "seebeck_coefficient_at_that_power_factor_microvolt_per_K": {"300 K": 130, "600 K": 157, "900 K": 166}, "gap_of_these_bands_eV": 2.0}, "structure": {"cell": {"a": 9.181, "b": 3.765, "c": 14.055}, "sites": [["Pb", "4c", 0.0249, 0.25, 0.1734], ["Hf", "4c", 0.1644, 0.25, 0.5492], ["S", "4c", 0.0107, 0.25, 0.3961], ["S", "4c", 0.1725, 0.25, 0.9911], ["S", "4c", 0.2696, 0.25, 0.7131]], "relaxed_in": "r²SCAN", "starting_structure": "a measured one from the Crystallography Open Database"}, "ground_state": {"method": "r²SCAN", "program": "dft", "energy_above_hull_meV_per_atom": 0, "magnetic_order": "none"}, "notes_on_the_results": {"notes": ["The bands are r²SCAN's, corrected by a fit to HSE06's own levels at 48 k-points. Near the edges the fit misses a point that is left out of it by about 15 meV, on average.", "The bands have a gap of 2.00 eV, against a gap of 1.64 eV in r²SCAN with spin–orbit coupling.", "The sums count the calculated bands' states within 1.2 eV of the band edges, with BoltzTraP2's limit on the Fermi function's argument (fd._FD_XMAX) set to 60. For the second set, our script finds the mean squared velocity at each energy in bins of 0.005 meV, on up to eight randomly shifted k-meshes.", "BoltzTraP2 interpolated the bands from 682 k-points that symmetry leaves distinct, and misses further points near the edges by about 1 meV. The crystal's lattice planes lie up to 14.1 Å apart, so each k-point near a band edge was put on a line of 16 across the zone, at right angles to those planes. As a check, the sums were repeated with lines of half as many, and with a Fourier series that is smoother from one line to the next, each time with other random shifts. That changes the given tables of Seebeck coefficients and conductivities by 4% or less, with a coefficient's size taken as at least 86 μV/K and at most 500.", "The undoped values hang on the gap, and the coefficient above all on the assumption that electrons and holes have the same relaxation time. At 900 K they hold only for a perfect crystal, since a real one's defects can outnumber so few carriers. At 300 and 600 K so few carriers cross the gap that they aren't given.", "The remaining notes are on the crystal's structure and ground state.", "Spin–orbit coupling narrows the gap in r²SCAN little, if at all. In our tests on such compounds of Pb, Bi or Po, that gap was typically 20 to 30% narrower than HSE06's, which may itself be too wide."]}, "run_times": {"this_property": ["r²SCAN+SOC single point with band energies, 8 runs (20 atoms, 20 k-points): from 24 s (bands at 24 k-points) to 90 s (bands at 47 k-points) on 16 vCPUs (Intel Xeon), summing to 7.8 min.", "Gaussian-process model of a hybrid's correction to the bands, 4 runs: 1 to 2 s each on 4 vCPUs (AMD EPYC), summing to 7 s.", "HSE06+SOC single point with band energies, 7 runs (20 atoms, 10 k-points, bands at 6 k-points, light settings): 2.7 to 3.5 min each on 32 vCPUs (Intel Xeon), summing to 22 min.", "r²SCAN+SOC single point with band energies, 7 runs (20 atoms, 20 k-points): from 2.4 min (bands at 65 k-points) to 3.7 min (bands at 66 k-points) on 16 vCPUs (Intel Xeon), summing to 21 min.", "BoltzTraP2, band interpolation and Boltzmann transport, 3 runs (20 atoms, 17 bands): from 16 s to 22 s (both of those: 682 irreducible k-points) on 4 vCPUs (AMD EPYC), summing to 58 s.", "Together these used 19 vCPU-hours."]}}